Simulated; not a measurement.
{"formula": "Y8SiTe4Se3", "space_group": "R-3m", "property": "electric field gradients and quadrupole couplings", "method": {"name": "r²SCAN+rVV10", "program": "dft", "known_error": "In our tests on 74 crystals, 83 quadrupole couplings of various elements lay typically 10% from the measured ones, and within 25% four times in five, though small ones can be far off."}, "notes": ["The gradients are for atoms at rest. Vzz is the tensor's principal value of largest size. A site's number counts its element's sites in the structure's order.", "Spin–orbit coupling is left out, which can move the gradients at and beside Te. In our tests it moved some heavy elements' by next to nothing, and Bi's in Bi₂Se₃ by over half."], "caution": "Some of these results are doubtful; see the notes after them.", "structure": {"cell": {"a": 8.347, "c": 21.091}, "sites": [["Y", "6c", 0, 0, 0.2608], ["Y", "18h", 0.1615, 0.8385, 0.0719], ["Si", "3a", 0, 0, 0], ["Te", "3b", 0, 0, 0.5], ["Te", "9d", 0.5, 0, 0.5], ["Se", "9e", 0.5, 0, 0]], "relaxed_in": "r²SCAN+rVV10", "starting_structure": "a calculated one from the Alexandria database"}, "values": {"sites": {"Y1": {"Vzz_1e21_V_per_m2": null}, "Y2": {"Vzz_1e21_V_per_m2": -4.03, "asymmetry": 0.0}, "Si": {"Vzz_1e21_V_per_m2": 0.06, "asymmetry": 0.0}, "Te1": {"Vzz_1e21_V_per_m2": 5.69, "asymmetry": 0.0}, "Te2": {"Vzz_1e21_V_per_m2": 5.25, "asymmetry": 0.04}, "Se": {"Vzz_1e21_V_per_m2": 1.51, "asymmetry": 0.33, "Vzz_axis": "at 23° to its shortest bond (to Y)"}}}, "ground_state": {"method": "r²SCAN+rVV10", "program": "dft", "energy_above_hull_meV_per_atom": 12, "magnetic_order": "none"}, "notes_on_the_results": {"notes": ["In 10²¹ V/m², Vzz comes out as +0.11 (asymmetry 0.00) at Y1. That isn't given as a value, since it changes much with the k-points.", "By Löwdin's projections, Se's p orbital along the axis of Vzz holds 1.54 electrons, and the two across it 1.56 each on average. These counts move charge from anions to cations, so they compare only between sites with like neighbours, and to about 0.03 electron. In our tests an imbalance of under 0.2 electron followed the gradient poorly.", "At Y2, Si, Te1 and Te2, a coarser mesh of k-points may change the gradient by up to a quarter, or by 0.04 × 10²¹ V/m² where it is small."]}, "run_times": {"this_property": ["r²SCAN+rVV10 single point with electric field gradients, 2 runs (16 atoms): 13 s (6×6×6 k-mesh) and 20 s (448 k-points) on 16 vCPUs (AMD EPYC).", "r²SCAN+rVV10 single point (16 atoms, 8×8×8 k-mesh): 29 s on 16 vCPUs (AMD EPYC).", "Together these used 17 vCPU-minutes."]}}